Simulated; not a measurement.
{"material": "amorphous SiO₂/largely crystalline HfO₂ with an oxide layer of 50% Gd and 50% Ho", "family": "dipole layers between amorphous silica and largely crystalline hafnia", "design": {"dopant": "Ho", "codopant": "Gd", "share": 50}, "added_cations_1e14_per_cm2": {"Gd": 3.63, "Ho": 3.63}, "method": "Learned potentials made this structure. NEP89 quenched the two films, and PET-MAD relaxed them, and then, with every mass set to 25 u, melted the middle of the stack at 5000 K, held it at 3200 K for 4.5 ps, cooled it to 1400 K in 9 ps and then to 100 K, and relaxed it. r²SCAN in VASP at 420 eV (PAW, Γ point, dipole correction) then relaxed it for up to 12 steps, towards 0.12 eV/Å. Atoms tagged 0 stayed where the potentials put them, and those tagged 2 moved as one body. A threshold shift is the vacuum step of a blank, which is the same stack with a layer of HfO₂, less this stack's. The learned potential is poor for open 4f shells, so it melted Y in place of Gd, and only the DFT relaxation tells the two apart. There Gd is trivalent, with its 4f electrons held in the core, so their levels are left out of the gap. The learned potential is poor for open 4f shells, so it melted Y in place of Ho, and only the DFT relaxation tells the two apart. There Ho is trivalent, with its 4f electrons held in the core, so their levels are left out of the gap. Our DFT code has no PAW file of Eu, Gd or Yb with 4f in the core, so VASP calculated these cells. The undoped ones are our DFT code's.", "check_against_measurements": "This method missed its check: for six elements, differences between mean shifts were 0.32 V off, where 0.25 was allowed and predicting no change gives 0.44. That supports a large change's direction, and not its size. The other quantities are unchecked. Measured with Gd alone, in other stacks: about −0.35 V from a cap of unknown dose, though +0.11 V without the gate's silicon overlayer (Caraveo-Frescas et al., Applied Physics Letters, 2012). No measured shift was compared for Ho.", "limits": "There is no silicon channel, gate metal or fixed charge, and the layer was put at the interface by hand. The potentials have no explicit long-range electrostatics. PET-MAD's energies favour large dipoles more than r²SCAN's do, so it probably exaggerates differences between layers. The slab's free faces can set its gap. The melt's height is fixed by an assumed volume for each oxide, which the added thickness mostly repeats.", "note": "This is one small glass. Its step scatters from glass to glass by 0.6 to 1.2 V, depending on the layer, so only the mean of many is a prediction. A state's shares are of its weight inside VASP's PAW spheres, and another division would give other shares.", "caution": "Some of these results are doubtful; see the notes after them.", "zero_of_the_shifts": "The blank only adds HfO₂ to HfO₂, which should shift nothing, yet its vacuum step lies 0.26 ± 0.05 V from that of the stack with no layer, for an unknown cause. So the zero of these shifts is unsure by about that much, and those from the blank were mostly more negative than the measured ones.", "threshold_shift_of_all_cells_V": {"mean": -0.358, "standard_error": 0.07, "cells": 127, "mean_from_the_stack_with_no_layer": -0.099}, "r2SCAN": {"vacuum_step_hafnia_less_silica_eV": -1.124, "slab_gap_eV": 4.409, "highest_filled_state_shares": {"O": 0.97, "Si": 0.01, "Hf": 0.0, "Ho": 0.02, "Gd": 0.0}, "lowest_empty_state_shares": {"O": 0.14, "Si": 0.0, "Hf": 0.86, "Ho": 0.0, "Gd": 0.0}, "threshold_shift_V": -0.293, "largest_force_left_eV_per_angstrom": 0.205, "dopants": {"Gd": {"effective_coordination_number": 4.92, "oxygen_bond_angstrom": 2.28, "share_of_its_oxygens_on_Si": 0.71, "share_of_its_oxygens_on_Hf": 0.18}, "Ho": {"effective_coordination_number": 5.3, "oxygen_bond_angstrom": 2.242, "share_of_its_oxygens_on_Si": 0.61, "share_of_its_oxygens_on_Hf": 0.39}}, "Si_O_Si_bridges": 40, "oxygens_on_one_Si": 16, "O_O_bonds": 0}, "structure_from_the_learned_potentials": {"cell_angstrom": [10.5, 10.5, 29.0], "elements": "O O O O O O Si O O O O O Si Si O O Si O O Si O O Si Si O O O Si O Si Si O O O O O Si O O O Si O O Si Si Si O Si Si Si Si Si O O Si Si O O O O O Si O O Si O O O O O O O Hf O Hf Hf O Hf Hf Hf O Hf O O O O O O O Hf Hf O Hf Hf O O O O Hf O O O Hf O O O O Hf O O O O O Hf O O O Hf Hf Hf O Hf O O O Hf Hf O O O O O O O O O O Hf Hf O O O Hf O Ho Ho Gd Ho O O O O O Gd O O O Gd O O Gd O Ho O", "tags": "11011101000011110100001111110101011001101010001011111001111110011000000121112121222212212121211121221121211211122111211112222122112212222121112211111111111111111111", "positions_angstrom": [[8.475, 4.921, 10.383], [0.77, 10.029, 13.952], [5.738, 10.232, 6.175], [1.95, 2.022, 9.522], [4.013, 1.48, 10.666], [10.122, 1.427, 12.682], [6.43, 6.566, 7.404], [1.997, 0.704, 11.937], [1.25, 0.537, 7.289], [0.655, 1.933, 5.168], [3.642, 8.702, 6.614], [6.142, 5.999, 8.925], [5.315, 2.62, 14.591], [6.893, 5.229, 10.196], [10.048, 1.295, 8.986], [4.611, 9.3, 13.939], [0.728, 7.141, 7.805], [4.502, 3.59, 13.583], [9.621, 7.134, 5.258], [8.644, 1.46, 8.143], [10.139, 5.967, 7.562], [3.02, 0.403, 5.496], [2.519, 1.932, 11.034], [7.693, 4.315, 15.215], [4.409, 7.603, 11.696], [7.808, 2.338, 11.525], [0.106, 9.509, 11.32], [3.4, 6.732, 15.647], [0.461, 9.756, 5.063], [3.973, 8.279, 10.285], [0.999, 1.764, 8.325], [2.054, 3.324, 11.679], [2.16, 6.698, 7.152], [0.944, 7.188, 12.042], [6.271, 1.42, 14.101], [4.944, 6.432, 6.689], [1.363, 0.512, 5.672], [7.934, 2.668, 8.92], [6.288, 3.608, 15.537], [7.773, 0.113, 7.917], [4.733, 0.545, 9.555], [8.379, 9.39, 5.746], [0.035, 5.029, 13.109], [7.14, 9.61, 6.803], [4.124, 10.233, 6.553], [3.674, 7.267, 7.324], [4.723, 6.392, 16.492], [10.28, 2.947, 6.153], [1.001, 8.247, 10.788], [10.302, 6.649, 13.073], [0.575, 0.126, 12.443], [6.932, 2.498, 10.205], [6.552, 6.122, 11.527], [0.056, 8.493, 7.209], [9.87, 8.713, 5.756], [4.776, 7.856, 13.257], [10.474, 7.082, 14.641], [0.706, 7.439, 9.418], [6.025, 3.841, 10.257], [3.848, 6.71, 14.008], [7.539, 5.203, 13.842], [9.252, 5.818, 6.206], [8.962, 2.128, 6.691], [6.174, 1.192, 9.644], [7.349, 6.474, 12.863], [9.746, 4.379, 5.562], [3.961, 7.389, 8.92], [6.796, 8.162, 7.467], [7.65, 5.815, 6.611], [4.055, 0.388, 8.047], [0.745, 3.134, 7.468], [4.942, 9.531, 10.071], [5.152, 6.672, 22.407], [1.637, 4.214, 20.084], [5.309, 0.351, 18.441], [8.418, 5.752, 18.361], [5.152, 2.788, 23.88], [6.935, 8.337, 19.83], [3.402, 4.084, 23.51], [1.626, 0.393, 18.53], [1.652, 2.788, 23.883], [6.903, 9.335, 23.508], [10.402, 0.305, 22.122], [6.902, 2.834, 21.926], [6.75, 4.537, 18.264], [5.154, 8.04, 23.878], [5.152, 10.48, 23.932], [3.281, 1.814, 18.254], [3.4, 2.833, 21.925], [1.682, 5.656, 18.676], [3.402, 9.334, 23.508], [7.058, 9.716, 18.329], [6.9, 4.084, 23.51], [10.468, 3.003, 19.777], [3.398, 9.804, 18.172], [1.636, 1.65, 20.243], [3.402, 0.306, 22.118], [6.99, 1.703, 18.314], [8.65, 6.67, 22.408], [10.406, 8.084, 21.922], [1.485, 0.51, 16.402], [8.757, 9.48, 20.13], [10.402, 9.332, 23.509], [1.606, 9.422, 19.974], [3.403, 5.557, 22.121], [2.55, 8.118, 15.871], [5.151, 1.713, 20.183], [1.652, 6.67, 22.406], [8.413, 5.338, 16.316], [10.393, 6.751, 18.153], [8.687, 1.71, 20.282], [8.652, 8.039, 23.879], [8.652, 10.481, 23.937], [6.865, 3.115, 19.749], [10.355, 1.634, 18.296], [3.241, 6.973, 18.478], [10.403, 2.832, 21.928], [8.682, 0.398, 18.683], [10.385, 8.221, 19.768], [3.47, 3.09, 19.85], [10.369, 9.543, 18.101], [5.153, 1.421, 22.407], [3.403, 8.083, 21.923], [1.652, 5.23, 23.933], [5.152, 5.23, 23.935], [5.107, 5.802, 18.46], [1.652, 1.42, 22.41], [8.653, 2.789, 23.883], [3.409, 4.469, 18.191], [5.112, 4.253, 20.04], [8.648, 5.23, 23.936], [6.901, 5.556, 22.12], [1.496, 6.904, 20.306], [6.906, 8.085, 21.922], [1.652, 8.038, 23.877], [6.904, 0.308, 22.12], [1.653, 10.479, 23.935], [3.41, 8.423, 19.814], [10.401, 4.084, 23.512], [5.178, 9.487, 19.967], [5.173, 6.976, 20.216], [8.644, 6.926, 20.181], [8.654, 1.421, 22.411], [10.4, 5.556, 22.122], [3.46, 10.203, 15.629], [9.574, 3.44, 11.565], [0.259, 8.942, 15.863], [2.641, 3.142, 16.566], [2.365, 5.436, 15.646], [5.426, 10.331, 16.471], [8.958, 3.301, 14.996], [6.414, 7.648, 13.555], [2.483, 8.823, 10.571], [6.791, 10.071, 14.871], [8.819, 7.117, 12.596], [8.921, 10.291, 15.632], [0.658, 4.177, 17.62], [2.629, 4.483, 13.373], [4.096, 1.97, 15.497], [1.306, 3.184, 14.823], [10.255, 1.507, 14.919], [6.877, 7.05, 18.261], [0.056, 4.931, 15.556], [8.829, 4.198, 19.619]]}, "structure_after_r2SCAN": {"cell_angstrom": [10.5, 10.5, 29.0], "elements": "O O O O O O Si O O O O O Si Si O O Si O O Si O O Si Si O O O Si O Si Si O O O O O Si O O O Si O O Si Si Si O Si Si Si Si Si O O Si Si O O O O O Si O O Si O O O O O O O Hf O Hf Hf O Hf Hf Hf O Hf O O O O O O O Hf Hf O Hf Hf O O O O Hf O O O Hf O O O O Hf O O O O O Hf O O O Hf Hf Hf O Hf O O O Hf Hf O O O O O O O O O O Hf Hf O O O Hf O Ho Ho Gd Ho O O O O O Gd O O O Gd O O Gd O Ho O", "tags": "11011101000011110100001111110101011001101010001011111001111110011000000121112121222212212121211121221121211211122111211112222122112212222121112211111111111111111111", "positions_angstrom": [[8.357, 4.882, 10.383], [0.484, 9.883, 13.81], [5.738, 10.232, 6.175], [2.043, 1.893, 9.45], [3.962, 1.46, 10.767], [9.938, 1.332, 12.522], [6.43, 6.566, 7.404], [1.862, 0.606, 11.899], [1.25, 0.537, 7.289], [0.655, 1.933, 5.168], [3.642, 8.702, 6.614], [6.142, 5.999, 8.925], [4.941, 2.455, 14.388], [6.781, 5.164, 10.173], [10.05, 1.338, 9.006], [4.203, 9.142, 13.802], [0.728, 7.141, 7.805], [4.146, 3.445, 13.383], [9.621, 7.134, 5.258], [8.644, 1.46, 8.143], [10.139, 5.967, 7.562], [3.02, 0.403, 5.496], [2.415, 1.846, 11.021], [7.338, 4.146, 15.072], [4.188, 7.419, 11.63], [7.65, 2.358, 11.55], [-0.062, 9.464, 11.168], [3.026, 6.588, 15.552], [0.461, 9.756, 5.063], [3.846, 8.242, 10.285], [0.999, 1.764, 8.325], [1.721, 3.203, 11.56], [2.16, 6.698, 7.152], [0.69, 7.146, 12.019], [5.881, 1.242, 13.902], [4.944, 6.432, 6.689], [1.363, 0.512, 5.672], [7.909, 2.618, 8.962], [5.928, 3.427, 15.337], [7.773, 0.113, 7.917], [4.642, 0.525, 9.604], [8.379, 9.39, 5.746], [-0.271, 4.929, 12.928], [7.14, 9.61, 6.803], [4.124, 10.233, 6.553], [3.674, 7.267, 7.324], [4.375, 6.215, 16.34], [10.28, 2.947, 6.153], [0.863, 8.187, 10.76], [9.998, 6.547, 12.961], [0.394, 0.046, 12.32], [6.829, 2.447, 10.192], [6.314, 6.018, 11.477], [0.056, 8.493, 7.209], [9.87, 8.713, 5.756], [4.45, 7.686, 13.196], [10.141, 6.881, 14.551], [0.644, 7.349, 9.41], [5.908, 3.778, 10.138], [3.499, 6.546, 13.914], [7.245, 5.101, 13.757], [9.252, 5.818, 6.206], [8.962, 2.128, 6.691], [6.104, 1.128, 9.638], [7.065, 6.389, 12.823], [9.746, 4.379, 5.562], [3.961, 7.389, 8.92], [6.796, 8.162, 7.467], [7.65, 5.815, 6.611], [4.055, 0.388, 8.047], [0.745, 3.134, 7.468], [4.797, 9.519, 10.165], [4.72, 6.464, 22.142], [1.221, 4.005, 19.851], [4.894, 0.152, 18.24], [8.006, 5.548, 18.192], [4.719, 2.58, 23.615], [6.523, 8.146, 19.585], [2.969, 3.876, 23.245], [1.216, 0.202, 18.337], [1.22, 2.581, 23.617], [6.471, 9.128, 23.242], [9.97, 0.098, 21.856], [6.469, 2.627, 21.66], [6.345, 4.342, 18.071], [4.722, 7.833, 23.613], [4.719, 10.273, 23.667], [2.839, 1.634, 18.04], [2.968, 2.626, 21.66], [1.276, 5.456, 18.452], [2.97, 9.127, 23.242], [6.625, 9.518, 18.084], [6.467, 3.877, 23.245], [10.053, 2.802, 19.52], [2.982, 9.635, 17.992], [1.194, 1.447, 20.004], [2.97, 0.099, 21.853], [6.569, 1.504, 18.071], [8.218, 6.463, 22.143], [9.973, 7.877, 21.656], [1.109, 0.371, 16.224], [8.333, 9.262, 19.847], [9.97, 9.124, 23.244], [1.192, 9.211, 19.757], [2.971, 5.349, 21.856], [2.209, 7.99, 15.725], [4.725, 1.504, 19.937], [1.219, 6.463, 22.14], [8.048, 5.147, 16.193], [9.985, 6.547, 17.927], [8.257, 1.489, 20.018], [8.22, 7.832, 23.614], [8.219, 10.274, 23.672], [6.461, 2.896, 19.51], [9.929, 1.429, 18.047], [2.816, 6.781, 18.247], [9.97, 2.624, 21.663], [8.264, 0.189, 18.402], [9.976, 8.017, 19.535], [3.053, 2.903, 19.617], [9.994, 9.351, 17.912], [4.721, 1.214, 22.142], [2.971, 7.876, 21.658], [1.219, 5.022, 23.668], [4.719, 5.023, 23.669], [4.708, 5.592, 18.275], [1.22, 1.213, 22.144], [8.221, 2.582, 23.618], [3.009, 4.282, 17.988], [4.704, 4.031, 19.818], [8.216, 5.023, 23.671], [6.468, 5.349, 21.855], [1.074, 6.696, 20.06], [6.473, 7.878, 21.657], [1.219, 7.831, 23.612], [6.472, 0.101, 21.855], [1.22, 10.272, 23.67], [2.992, 8.228, 19.573], [9.969, 3.877, 23.247], [4.77, 9.268, 19.736], [4.74, 6.773, 19.984], [8.231, 6.723, 19.96], [8.222, 1.214, 22.146], [9.967, 5.349, 21.857], [3.053, 10.073, 15.421], [9.47, 3.342, 11.425], [-0.106, 8.768, 15.724], [2.265, 2.963, 16.38], [1.974, 5.308, 15.57], [4.978, 10.202, 16.281], [8.614, 3.158, 14.854], [6.085, 7.514, 13.542], [2.347, 8.767, 10.565], [6.409, 9.885, 14.721], [8.516, 7.078, 12.545], [8.541, 10.161, 15.552], [0.251, 3.957, 17.432], [2.3, 4.445, 13.229], [3.701, 1.826, 15.282], [0.949, 3.091, 14.654], [9.905, 1.362, 14.789], [6.471, 6.84, 18.065], [-0.318, 4.768, 15.42], [8.414, 3.976, 19.406]]}, "notes_on_the_results": {"known_limit": "Where our DFT code holds a lanthanide's 4f shell in the core, it uses pslibrary's PAW files with an added f projector. That projector was set by agreement with VASP, so a repeat in VASP isn't wholly independent. "}, "run_times": ["melt and quench of 2 cells with the learned potential PET-MAD, 64 runs (164 atoms): 2,110 to 5,670 s each on 4 vCPUs (AMD EPYC, Intel Xeon).", "r²SCAN relaxation in VASP, 128 runs (164 atoms): 1,532 to 10,243 s each on 16 vCPUs (AMD EPYC, Intel Xeon).", "HSE06 single point in VASP, 4 runs (164 atoms): 1,679 to 2,540 s each on 16 vCPUs (AMD EPYC, Intel Xeon)."]}